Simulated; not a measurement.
{"formula": "Cs2Be3S4", "space_group": "Ibam", "property": "refractive index and optical absorption", "method": {"name": "r²SCAN by independent particles, moved to HSE06's gap, without excitons, local fields, phonons or spin–orbit coupling", "program": "dft", "known_error": "In our tests on 54 crystals with direct gaps over 1.2 eV, it missed the refractive index measured below the gap by 3% on average, while Abbe numbers were about a quarter too high, and absorption near the edge was often only half the measured."}, "notes": ["The onsets share the error of HSE06's gap. In our tests on 150 semiconductors to which it gave 1 to 4 eV, HSE06 missed the measured gap by 0.3 eV on average, and was up to about 1 eV too narrow in ionic ones.", "Coordinates of k are in the reciprocal axes of the conventional cell.", "The remaining notes are on the crystal's structure and ground state.", "The gap in r²SCAN is typically 20 to 30% too narrow, by our tests."], "values": {"refractive_index_at_long_wavelengths": 2.06, "electronic_permittivity": 4.26, "refractive_index_at_589_nm": 2.12, "refractive_index_at_589_nm_by_polarisation": {"along a": 2.13, "along b": 2.13, "along c": 2.1}, "birefringence_at_long_wavelengths": 0.03, "birefringence_at_589_nm": 0.031, "abbe_number": 29, "onset_of_direct_absorption_at_1_per_μm_eV": 4.74, "onset_above_band_gap_eV": 0.79, "onset_of_direct_absorption_at_10_per_μm_eV": 5.74, "direct_absorption_at_589_nm_per_μm": 0, "efficiency_of_an_ideal_solar_cell_0.5_μm_thick_by_direct_absorption_percent": 0.0}, "structure": {"cell": {"a": 5.35, "b": 10.548, "c": 13.86}, "sites": [["Cs", "8j", 0.2376, 0.3776, 0], ["Be", "4a", 0, 0, 0.25], ["Be", "8g", 0, 0.2645, 0.25], ["S", "16k", 0.2236, 0.1332, 0.1689]], "relaxed_in": "r²SCAN", "starting_structure": "a guess, made by putting other elements into another crystal's structure, and relaxing or resizing it with learned potentials"}, "ground_state": {"method": "r²SCAN", "program": "dft", "energy_above_hull_meV_per_atom": 3, "magnetic_order": "none"}, "notes_on_the_results": {"notes": ["Every transition is moved up by 0.53 eV, which makes the least direct gap 4.02 eV, as in HSE06. The band gap in HSE06 is 3.94 eV, and without phonons nothing is absorbed between the two.", "The transition across r²SCAN's least direct gap, at the zone-boundary point k = (0, 0, 1), is forbidden or nearly so: its Kane energy 2|p|²/m is under 0.01 eV. The first transition at that point whose mean Kane energy is 1 eV or more lies 1.86 eV higher.", "Direct absorption that is under 1 per μm, but can still matter in a thick piece, begins at the least direct gap of 4.02 eV.", "Some polarisation reaches 1 per μm at 4.60 eV, and at 4.80 eV all of them do, a spread of 0.20 eV. By axis, it is first reached at 4.79 eV along a, 4.80 eV along b and 4.60 eV along c.", "Up to 11 eV, the mean ε₂, smoothed by 0.1 eV, has a peak of 9.3 at 7.6 eV."]}, "run_times": {"this_property": ["HSE06 single point with band energies (18 atoms, 24 k-points, bands at 3 k-points): 18 s on 16 vCPUs (Intel Xeon).", "r²SCAN single point with independent-particle optics (18 atoms, 48 k-points, 12-point k-mesh for the optics, 122 bands, k·p interpolation between the k-points): 66 s on 4 vCPUs (Intel Xeon).", "r²SCAN single point with independent-particle optics (18 atoms, 48 k-points, 1 k-point for the optics, 34 empty bands): 21 s on 4 vCPUs (Intel Xeon).", "Together these used 11 vCPU-minutes."]}}